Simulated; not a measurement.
{"formula": "ZnGa4", "space_group": "Fmmm", "property": "plasma frequency and Fermi velocity", "method": {"name": "r²SCAN", "program": "The DFT code and BoltzTraP2 26.3.1", "known_error": "In our tests on 28 metals, its plasma frequencies missed the measured ones by 13% in the median and were mostly too high, most of all in the magnets Fe and FeSn, at 1.7 and 2.6 times the measured."}, "notes": ["The sums over the Fermi surface are at 300 K, without spin–orbit coupling. The plasma frequency is Drude's, unscreened. All electrons are taken to have one mean free path λ, which isn't calculated. Correlations that make electrons heavier are left out."], "caution": "Some of these results are doubtful; see the notes after them.", "values": {"plasma_frequency_eV": 11.63, "rms_fermi_velocity_1e5_m_per_s": 15.7, "resistivity_times_mean_free_path_1e-16_ohm_m2": 5.98, "lowest_plasma_frequency_eV": 11.02, "highest_plasma_frequency_eV": 12.57, "resistivity_times_mean_free_path_along_best_axis_1e-16_ohm_m2": 5.1, "resistivity_times_mean_free_path_along_worst_axis_1e-16_ohm_m2": 6.71}, "structure": {"cell": {"a": 2.694, "b": 5.188, "c": 25.08}, "sites": [["Zn", "4a", 0, 0, 0], ["Ga", "8i", 0, 0, 0.1984], ["Ga", "8i", 0, 0, 0.4042]], "relaxed_in": "r²SCAN", "starting_structure": "a calculated one from the Alexandria database"}, "ground_state": {"method": "r²SCAN", "program": "dft", "energy_above_hull_meV_per_atom": 148, "magnetic_order": "none"}, "notes_on_the_results": {"notes": ["The plasma frequency is 12.57 eV along a, 11.23 along b and 11.02 along c, with a root mean square of 11.63. On their own k-mesh, these sums have 0.37 states per eV and atom at the Fermi level.", "The resistivity times λ is 5.10 × 10⁻¹⁶ Ω m² along a, 6.39 along b and 6.71 along c, with a harmonic mean of 5.98.", "A check of the slopes at some points suggests that the interpolation makes the plasma frequency about 5% too low.", "The remaining notes are on the crystal's structure and ground state.", "Another structure of this formula, one from Alexandria in space group P4/mcc, lies 32 meV per atom below the crystal."]}, "run_times": {"this_property": ["r²SCAN single point with band energies, 5 runs (5 atoms, 810 k-points): from 12 s (bands at 174 k-points) to 41 s (bands at 320 k-points) on 4 vCPUs, summing to 2.4 min.", "r²SCAN single point with band energies, 9 runs (5 atoms, 810 k-points): from 10 s (bands at 496 k-points) to 23 s (bands at 2,093 k-points) on 16 vCPUs, summing to 2.0 min.", "BoltzTraP2, band interpolation and Boltzmann transport, 3 runs (5 atoms, 6 bands): from 11 s (496 irreducible k-points) to 20 s (1,077 irreducible k-points) on 4 vCPUs (Intel Xeon), summing to 44 s.", "BoltzTraP2, band interpolation and Boltzmann transport, 2 runs (5 atoms, 6 bands): 40 s (3,310 irreducible k-points) and 7.6 min (10,465 irreducible k-points) on 32 vCPUs (AMD EPYC).", "Together these used 5.2 vCPU-hours."]}}